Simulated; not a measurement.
{"formula": "Rb3PuO4", "space_group": "P2/c", "property": "magnetic ground state among collinear orders", "method": {"name": "r²SCAN", "program": "dft", "known_error": "On compounds of Ce, Yb and the actinides in our tests, it told rightly whether a magnet has a net moment or is an antiferromagnet in 29 of 41, and gave moments to 30 of 43 that have no magnetic order."}, "notes": ["The moments are spins alone, and a site's is that within a sphere whose radius is about 0.4 of its atom's shortest bond.", "A label such as O1 counts that element's sites, in the structure's order.", "The values with spin–orbit coupling rest on a further run, with no atom moved and the spins started along c. All the others leave it out. A small change in an actinide's spin doesn't show that the coupling matters little.", "A partly filled 5f shell has several states in r²SCAN, and a calculation can end in one that is up to 0.1 eV per atom above the lowest, with another gap and another ranking of the magnetic orders.", "The moments on plutonium are the spins alone, without the orbital moment, which opposes the spin and is usually as large or larger. The real moments on plutonium, and their order, may be quite different, or they may vanish.", "The fillings of the 5f orbitals in these states weren't compared, so some of the difference between them may not be a coupling of the spins.", "r²SCAN puts the filled 5f levels of plutonium too high and the empty ones too low, so the real gap may be much wider than r²SCAN's, as it was by 1.5 to 2 eV in our tests of three dioxides."], "caution": "Some of these results are doubtful; see the notes after them.", "structure": {"cell": {"a": 6.882, "b": 7.755, "c": 6.313, "beta": 109.02}, "sites": [["Rb", "2e", 0, 0.1167, 0.25], ["Rb", "2e", 0, 0.6373, 0.25], ["Rb", "2f", 0.5, 0.3875, 0.25], ["Pu", "2f", 0.5, 0.8923, 0.25], ["O", "4g", 0.3011, 0.2952, 0.5769], ["O", "4g", 0.3274, 0.0832, 0.0137]], "relaxed_in": "r²SCAN", "starting_structure": "a calculated one from the Alexandria database"}, "values": {"magnetic_order": "antiferromagnetic", "kind_of_order_is_decided_in_this_method": true, "net_moment_μB_per_formula_unit": 0.0, "site_moments_μB": {"Pu": [2.74, -2.74], "O1": [0.07, -0.07], "O2": [0.06, -0.06]}, "with_spin_orbit": {"sizes_of_spin_moments_μB": {"Pu": 2.55}}, "without_it_on_the_same_k_points": {"sizes_of_spin_moments_μB": {"Pu": 2.74}}, "list_of_orders": [{"order": "the ground state's order (spins opposed in half of the Pu–Pu pairs at 3.57 Å, half at 6.77 Å, half at 6.86 Å and all at 6.88 Å)", "energy_meV_per_magnetic_atom": -27}, {"order": "spins opposed in half of the Pu–Pu pairs at 3.57 Å, half at 6.77 Å, half at 6.86 Å and none at 6.88 Å", "energy_meV_per_magnetic_atom": -27}, {"order": "spins opposed in none of the Pu–Pu pairs at 3.57 Å, all at 6.77 Å, none at 6.86 Å and all at 6.88 Å", "energy_meV_per_magnetic_atom": -0.1}, {"order": "spins opposed in none of the Pu–Pu pairs at 3.57 Å, all at 6.77 Å, all at 6.86 Å and all at 6.88 Å", "energy_meV_per_magnetic_atom": 0.0}, {"order": "parallel spins", "energy_meV_per_magnetic_atom": 0}, {"order": "spins opposed in all of the Pu–Pu pairs at 3.57 Å, none at 6.77 Å, none at 6.86 Å and all at 6.88 Å", "energy_meV_per_magnetic_atom": 19.9}]}, "ground_state": {"method": "r²SCAN", "program": "dft", "energy_above_hull_meV_per_atom": 0}, "notes_on_the_results": {"notes": ["By their coarse meshes of k-points, the list's energies can be several meV off.", "Spins are opposed in half of the Pu–Pu pairs at 3.57 Å. The spins form (1 0 −1) layers 2.7 Å apart, two up and two down.", "This is the lowest state found from 11 collinear starts. The list's distances and energies, per Pu, are from rougher runs with fewer k-points, on the structure relaxed from parallel spins. With the two compared states relaxed and with the full k-points, this state lies 30 meV per Pu below parallel spins. The list leaves out further states, from 0.0 up."]}}